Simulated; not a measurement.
{"subject": "A step of wet etching: the Si–H bond of SiH₃–H, attacked in water by HF with H₃O⁺, with 3 further water molecules", "context": "The molecule can be a dissolved product of etching. The etchant is met in acidified HF. Clusters and etchants are crossed systematically, so this needn't be a workable etch, and one step's rate isn't a film's etch rate.", "cluster_smiles": "[SiH3:1][H:2]", "etchant_smiles": "[FH:3].[OH3+]", "numbered_atoms": "1 is the centre, 2 leaves it, and 3 or an atom like it attacks. Protons on N, O, S and halogens are free to move, so the names are of the starting forms.", "total_charge": 1, "method": {"search": "A learned potential (OrbMol-v2), with a correction for the solvent that we fitted to DFT, searched at random for the complexes, intermediates and saddles, with protons passing directly or by way of the other molecules. It kept only paths on which the named etchant breaks the named bond, though a water may bind the centre too, and which leave the cluster's other bonds whole. So an attack by another of the molecules, on another bond or on a capping group may be faster. Most of that search ran on a quicker network that we taught to copy the potential, which then refined the lowest. All structures are closed shells, so no path by way of radicals, or of the solid's own electrons and holes, was searched.", "structures_and_vibrations": "B3LYP-D4 in PySCF, in a C-PCM continuum of water with SMD's radii (but at least 2 Å for metals), then converged the lowest candidates, followed each saddle downhill to both its ends by relaxations in short steps, and gave the vibrations, by differences of its forces. Its basis is def2-SVP on H to F, and def2-TZVP on heavier atoms without the main groups' f functions, with diffuse functions on N, chalcogens and halogens. Every structure, vibration and energy here is from DFT or beyond. ", "energies": "Final energies are single points by PySCF, in the def2-TZVPD basis with density fitting, in SMD's continuum of water at 25 °C, with SMD18's radii for Br and I and at least 2 Å for each metal. Elements past Kr have def2's scalar-relativistic core potentials, and there is no other relativity, no spin–orbit coupling and no counterpoise correction. The second continuum is C-PCM, with 1.2 times the van der Waals radii (1.32 Å for H, and at least 2.4 Å for metals) and no surface tensions. The values in a vacuum are on the same structures. There most ions with two or more negative charges don't bind their last electrons, which only the basis holds in. CCSD(T) is a composite estimate of its basis limit in a vacuum, with ωB97M-V's solvation energy added: Hartree–Fock in quadruple zeta, MP2's correlation extrapolated from triple and quadruple zeta (both by PySCF), and Psi4's DLPNO-CCSD(T) less its local MP2 in triple zeta, with its normal cut-offs, but for a tight one on pairs and looser ones on triples. The bases are jun-cc-pV(n+d)Z for H, B to F and Al to Cl, cc-pwCVnZ for the d block, and aug-cc-pwCVnZ less its highest diffuse shell for the heavier p block, with core potentials from Cu on. The d block's outer cores and the heavier p block's d shells are correlated, and other cores are frozen. On 14 small reactions of ours, the local approximation was 0.014 eV (0.6% of their mean size) from canonical CCSD(T) on average, and at most 0.04 eV (3%), and bound every complex a little too weakly.", "charges_and_bond_orders": "Charges, Wiberg's bond orders (both in intrinsic atomic orbitals) and frontier levels are ωB97M-V's in SMD. Atoms are numbered by their lines in that point's own structure, and angles are in degrees.", "free_energies": "A free energy adds to each method's energy the zero-point and thermal terms of a rigid rotor and harmonic oscillator, with Grimme's free-rotor entropy for soft modes, at 1 mol/L. Each state is the lowest arrangement that was found for it, with no symmetry number or entropy of conformers, so values are for one bond. Changes of conformer and of hydrogen bonds, the moves of protons away from an intermediate's centre or within the reactants' and products' complexes, and a metal's uptake of water are all taken to be fast.", "barriers_and_rates": "The barrier is the largest rise in free energy along the path, from the separate reactants, their complex, or any intermediate that is reached before that rise's top. B3LYP-D4, with estimated thermal terms, judges which minima off the path are so reached. But where such a minimum seemed deep enough to raise the barrier, and its way in lay within about 30 kJ/mol of that top, ωB97M-V at 25 °C settles it for all methods. Every method's barrier is along the path that is lowest by ωB97M-V, which needn't be its own lowest. Rates are Eyring's, with no tunnelling or recrossing. The continuum is that of pure water at 25 °C at every temperature, which is a rough stand-in for a hot or concentrated bath, and its own entropy is counted in the energy. Bringing molecules together costs a gas's entropy here, so a barrier from the separate reactants probably grows too fast with temperature, by roughly 15 kJ/mol in 100 K, and these rates give no reliable activation energy."}, "known_errors": "These calculations missed their check against measurements, in every method. On 31 measured rates of molecules in water, ωB97M-V's barriers are 13 kJ/mol (17%) off on average, which is over a hundredfold in rate. It orders 49 of 53 clearly different pairs of molecules' rates rightly, but its differences are about as far off as the measured ones are large. Against 19 etch rates of Si, Ge and their compounds, each taken as one site's barrier, it's 27 kJ/mol (30%) off, and orders only 16 of 21 clear pairs rightly, so it doesn't predict selectivities. Its 22 activation energies are 30 kJ/mol (51%) too low on average. No molecule tested an oxidation, fluoride's attack on Si, or any bond of Si or Ge but Si–O, and nothing tested HfO₂, ZrO₂, a low-k film or any III–V compound but AlN. For Si–Si and Si–H bonds, ωB97M-V's barriers are 4 kJ/mol (5%) off on average against five etch rates of silicon, in baths with no oxidant. In our own tests, three new searches in place of the one, with an earlier and less thorough way of following them up, moved 102 barriers by 4 kJ/mol (6%) on average, 13 of them by over 10, and by at most 26. Converging and vibrating the structures again in a triple-zeta basis on every atom moved 21 smaller cases' barriers by 1.2 kJ/mol (1.4%) on average, and by at most 4. The forces leave out the grid's response. Adding it, on a finer grid, moved 34 structures' free energies by 0.3 kJ/mol on average (0.4% of a typical barrier), and by at most 3.", "separate_reactants": {"about": "The zero of every level is the cluster alone at 1 mol/L, and the etchant together with its waters at 1 mol/L, each in the continuum. That leaves out the coming together of HF and H₃O⁺ from a dilute bath, whose free energy is +21 kJ/mol by ωB97M-V at 1 mol/L, from three waters round each.", "cluster": {"centre": "Si1", "centre's_charge": 0.59, "centre's_neighbours": [{"atoms": "Si1–H2", "group": "H, which leaves", "length_ang": 1.484, "bond_order": 0.97, "charge": -0.15}, {"atoms": "Si1–H3", "group": "H", "length_ang": 1.484, "bond_order": 0.97, "charge": -0.15, "angle_from_the_leaving_atom": 109}, {"atoms": "Si1–H4", "group": "H", "length_ang": 1.484, "bond_order": 0.97, "charge": -0.15, "angle_from_the_leaving_atom": 109}, {"atoms": "Si1–H5", "group": "H", "length_ang": 1.484, "bond_order": 0.97, "charge": -0.15, "angle_from_the_leaving_atom": 109}], "highest_filled_eV": -12.002, "lowest_empty_eV": 1.336}, "etchant_with_its_waters": {"molecules": "HF + H₃O⁺ + 3 H₂O", "highest_filled_eV": -12.274, "imaginary_modes_counted_as_real_per_cm": ["30i"]}}, "mechanism": "direct: no adduct of the new group was found to lie on the path", "lowest_path_found": [{"point": "the reactants' complex", "molecules": "SiH₄ + HF + H₃O⁺ + 3 H₂O", "free_energy_at_25_C_kJ_per_mol": {"ωB97M-V": 29.2, "PBE0-D3(BJ)": 26.7, "r²SCAN-D4": 29.1, "LC-ωPBE-D3(BJ)": 28.2, "CCSD(T)": 30.2, "ωB97M-V in C-PCM": 35.6}, "energy_without_thermal_terms_by_ωB97M-V_kJ_per_mol": -11.9, "centre": "Si1", "centre's_charge": 0.58, "centre's_neighbours": [{"atoms": "Si1–H2", "group": "H, which leaves", "length_ang": 1.483, "bond_order": 0.96, "charge": -0.15}, {"atoms": "Si1–H8", "group": "H", "length_ang": 1.483, "bond_order": 0.96, "charge": -0.15, "angle_from_the_leaving_atom": 110}, {"atoms": "Si1–H9", "group": "H", "length_ang": 1.484, "bond_order": 0.96, "charge": -0.15, "angle_from_the_leaving_atom": 109}, {"atoms": "Si1–H10", "group": "H", "length_ang": 1.484, "bond_order": 0.97, "charge": -0.14, "angle_from_the_leaving_atom": 109}]}, {"point": "saddle 1", "what": "Between the two ends of its descents, Si1–F3 forms, Si1–H2 breaks, H11 moves from O4 to O7, H13 moves from F3 to O4 and H16 moves from O5 to H2.", "unstable_mode_per_cm": "247i", "that_mode_mostly_changes": ["H2–H16", "O5–H16"], "free_energy_at_25_C_kJ_per_mol": {"ωB97M-V": 96.2, "PBE0-D3(BJ)": 91.7, "r²SCAN-D4": 85.6, "LC-ωPBE-D3(BJ)": 98.2, "CCSD(T)": 104.5, "ωB97M-V in C-PCM": 109.9}, "energy_without_thermal_terms_by_ωB97M-V_kJ_per_mol": 47.8, "centre": "Si1", "centre's_charge": 0.82, "centre's_neighbours": [{"atoms": "Si1–H2", "group": "H, which leaves", "length_ang": 1.655, "bond_order": 0.55, "charge": -0.28}, {"atoms": "Si1–F3", "group": "F", "length_ang": 1.8, "bond_order": 0.36, "charge": -0.65, "hydrogen_bonds_accepted": 1, "angle_from_the_leaving_atom": 179}, {"atoms": "Si1–H8", "group": "H", "length_ang": 1.484, "bond_order": 0.91, "charge": -0.18, "angle_from_the_leaving_atom": 88}, {"atoms": "Si1–H9", "group": "H", "length_ang": 1.485, "bond_order": 0.91, "charge": -0.19, "angle_from_the_leaving_atom": 89}, {"atoms": "Si1–H10", "group": "H", "length_ang": 1.486, "bond_order": 0.91, "charge": -0.19, "angle_from_the_leaving_atom": 89}], "other_changing_bonds": [{"atoms": "H2–H16", "length_ang": 1.143, "bond_order": 0.24}, {"atoms": "O4–H11", "length_ang": 1.343, "bond_order": 0.31}, {"atoms": "O5–H16", "length_ang": 1.11, "bond_order": 0.55}, {"atoms": "O7–H11", "length_ang": 1.106, "bond_order": 0.53}], "other_imaginary_modes_counted_as_real_per_cm": ["37i"]}, {"point": "the products' complex", "molecules": "SiH₃F + H₃O⁺ + H₂ + 3 H₂O", "free_energy_at_25_C_kJ_per_mol": {"ωB97M-V": -51.9, "PBE0-D3(BJ)": -35.9, "r²SCAN-D4": -41.9, "LC-ωPBE-D3(BJ)": -43.9, "CCSD(T)": -54.8, "ωB97M-V in C-PCM": -52.7}, "energy_without_thermal_terms_by_ωB97M-V_kJ_per_mol": -79.8, "centre": "Si1", "centre's_charge": 1.08, "centre's_neighbours": [{"atoms": "Si1–H2", "group": "H₂, which leaves", "length_ang": 3.624, "bond_order": 0, "charge": 0.01}, {"atoms": "Si1–F3", "group": "F", "length_ang": 1.647, "bond_order": 0.58, "charge": -0.61, "hydrogen_bonds_accepted": 0}, {"atoms": "Si1–H8", "group": "H", "length_ang": 1.474, "bond_order": 0.92, "charge": -0.18}, {"atoms": "Si1–H9", "group": "H", "length_ang": 1.473, "bond_order": 0.92, "charge": -0.18}, {"atoms": "Si1–H10", "group": "H", "length_ang": 1.475, "bond_order": 0.92, "charge": -0.17}]}], "barrier": {"at_25_C_kJ_per_mol": {"ωB97M-V": 96.2, "PBE0-D3(BJ)": 91.7, "r²SCAN-D4": 85.6, "LC-ωPBE-D3(BJ)": 98.2, "CCSD(T)": 104.5, "ωB97M-V in C-PCM": 109.9}, "range_over_the_methods_kJ_per_mol": 24.3, "that_range_as_percent_of_ωB97M-V's_barrier": 25, "by_ωB97M-V_it_runs": "from the separate reactants to saddle 1", "its_parts_by_ωB97M-V_kJ_per_mol": {"energy_in_a_vacuum": 115.8, "the_continuum": -68.0, "zero_point_energy": 7.0, "thermal_enthalpy": -1.3, "minus_T_times_entropy": 42.7}, "the_same_rise_by_the_structures'_B3LYP-D4_kJ_per_mol": 108.5}, "rates": [{"celsius": 25, "barrier_by_ωB97M-V_kJ_per_mol": 96.2, "log10_of_the_rate_per_second_with_1_mol_per_L_of_etchant_with_its_parts_together": {"ωB97M-V": -4.1, "PBE0-D3(BJ)": -3.3, "r²SCAN-D4": -2.2, "LC-ωPBE-D3(BJ)": -4.4, "CCSD(T)": -5.5, "ωB97M-V in C-PCM": -6.5}}, {"celsius": 80, "barrier_by_ωB97M-V_kJ_per_mol": 104.6, "log10_of_the_rate_per_second_with_1_mol_per_L_of_etchant_with_its_parts_together": {"ωB97M-V": -2.6, "PBE0-D3(BJ)": -1.9, "r²SCAN-D4": -1.0, "LC-ωPBE-D3(BJ)": -2.9, "CCSD(T)": -3.8, "ωB97M-V in C-PCM": -4.6}}], "net_reaction": {"about": "That bond's reaction with the neutral reagent, between separate molecules in the continuum with no explicit water, each at 1 mol/L but for water, which is pure. Against eight measured equilibria, ωB97M-V's net reactions are 28 kJ/mol (109%) too favourable for the four in which HF replaces a borate's OH, and 6 (47%) off on average for the rest. Against the NBS tables (Wagman et al., J. Phys. Chem. Ref. Data 11, Suppl. 2, 1982), ωB97M-V in SMD hydrates a lone HF 14 kJ/mol (43%) too weakly, and a water 4 kJ/mol (16%) too strongly, which by itself makes the side with HF too high.", "smiles": "F + [SiH4] >> F[SiH3] + [H][H]", "free_energy_at_25_C_kJ_per_mol": {"ωB97M-V": -87.5, "PBE0-D3(BJ)": -78.3, "r²SCAN-D4": -92.1, "LC-ωPBE-D3(BJ)": -82.3, "CCSD(T)": -87.3, "ωB97M-V in C-PCM": -92.0}, "energy_without_thermal_terms_by_ωB97M-V_kJ_per_mol": -84.5}, "starts_in_the_search": 9869, "series": ["Si–H, with H or SiH₃ on the centre, in which what changes is the number of SiH₃ groups on the centre", "Si–H, with H or GeH₃ on the centre, in which what changes is the number of GeH₃ groups on the centre", "Si–H, with H or OH on the centre, in which what changes is the number of OH groups on the centre", "Si–H, with H or F on the centre, in which what changes is the number of F groups on the centre", "Si–H, with H or NH₂ on the centre, in which what changes is the number of NH₂ groups on the centre", "Si–H, with H or CH₃ on the centre, in which what changes is the number of CH₃ groups on the centre", "SiH₃–H with each etchant"], "structures_ang": {"the separate cluster": ["Si 0.000 0.000 0.000", "H 0.096 1.354 0.601", "H 1.251 -0.303 -0.740", "H -0.196 -1.005 1.074", "H -1.151 -0.045 -0.936"], "the reactants' complex": ["Si -0.325 1.818 1.763", "H 0.919 1.055 2.029", "F -0.208 -2.565 0.715", "O -1.971 -1.297 -0.215", "O -0.868 0.507 -1.883", "O 1.999 -1.331 0.527", "O 1.781 0.243 -1.343", "H -0.278 2.385 0.394", "H -1.495 0.913 1.883", "H -0.449 2.919 2.751", "H 1.124 -1.830 0.629", "H -1.020 -1.976 0.298", "H -2.438 -0.812 0.486", "H -1.598 -0.604 -0.828", "H -1.112 0.344 -2.809", "H -1.152 1.419 -1.700", "H 1.903 -0.631 -0.313", "H 2.132 -0.811 1.341", "H 2.233 -0.091 -2.135", "H 0.824 0.346 -1.592"], "saddle 1": ["Si -0.948 -1.591 -0.934", "H -1.368 -0.552 -2.152", "F -0.502 -2.735 0.382", "O 1.036 -1.628 2.197", "O -0.729 1.608 -2.128", "O 0.139 2.060 0.299", "O 1.981 0.307 1.032", "H -1.746 -2.631 -1.629", "H 0.481 -1.388 -1.282", "H -1.597 -0.680 0.044", "H 1.537 -0.543 1.584", "H -0.616 2.012 0.911", "H 0.430 -2.100 1.565", "H 0.488 -1.370 2.957", "H -1.524 2.148 -2.298", "H -1.044 0.544 -2.133", "H 0.489 2.963 0.397", "H -0.401 1.835 -1.192", "H 1.272 0.978 0.775", "H 2.623 0.761 1.606"], "the products' complex": ["Si -0.021 -1.359 -1.732", "H 1.875 -2.027 1.283", "F 0.957 -2.674 -1.900", "O 1.875 1.821 0.556", "O -0.633 1.442 0.965", "O -0.783 -0.633 2.472", "O -1.593 0.789 -1.367", "H 0.909 -0.236 -1.515", "H -0.866 -1.679 -0.568", "H -0.756 -1.289 -3.009", "H -0.713 0.606 1.556", "H -1.050 1.225 0.066", "H 2.087 2.733 0.298", "H 2.153 1.274 -0.197", "H 0.366 1.613 0.801", "H -1.480 1.476 -2.045", "H -1.622 -1.113 2.368", "H -0.096 -1.265 2.201", "H -2.541 0.576 -1.376", "H 1.931 -1.280 1.146"]}, "run_times": ["search by a learned potential (OrbMol-v2) plus a model of solvation, 2 runs (15 to 20 atoms): 392 to 1,149 s each on 16 vCPUs (AMD EPYC).", "convergence of saddles, with the descents to their ends, by B3LYP-D4 in C-PCM water, in PySCF, 3 runs (20 atoms): 278 to 592 s each on 4 vCPUs (AMD EPYC).", "relaxation of the lowest candidates by B3LYP-D4 in C-PCM water, in PySCF, 7 runs (2 to 20 atoms): 12 to 295 s each on 4 vCPUs (AMD EPYC, Intel Xeon).", "vibrations by B3LYP-D4 in C-PCM water, in PySCF, 3 runs (20 atoms): 197 to 231 s each on 16 vCPUs (AMD EPYC).", "def2-TZVPD single points in PySCF, in four functionals in SMD water, and in ωB97M-V also in C-PCM and a vacuum, 9 runs (2 to 20 atoms): 5 to 282 s each on 4 vCPUs (AMD EPYC).", "search by a learned potential (OrbMol-v2) plus a model of solvation, 4 runs (2 to 5 atoms): 11 to 16 s each on 4 vCPUs (AMD EPYC).", "vibrations by B3LYP-D4 in C-PCM water, in PySCF, 5 runs (2 to 15 atoms): 4 to 311 s each on 4 vCPUs (AMD EPYC)."]}